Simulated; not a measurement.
{"formula": "Ag8GeTe6", "space_group": "P1", "property": "orbital make-up of the electronic states", "method": {"name": "r²SCAN+rVV10, with Löwdin's projections of the states", "program": "our DFT code", "known_error": "In our tests on 61 crystals, our DFT code and VASP agreed within 0.05 eV on a centre and 1 point on a share nine times in ten, but another choice of orbitals often changes a share by 10 to 60% of itself, and typically moves a centre by 0.1 eV, or by 0.3 for an early metal's d and 0.7 for a metal's p."}, "notes": ["Our DFT code projects the states on free atoms' orbitals, made orthogonal by Löwdin's method, and our own script averages over energy, so counts and shares are approximate.", "A shell's centre is the mean energy of the middle 80% of its filled states, over all its element's atoms, and its marks are the means around their 10% and 90% points. Its count includes its share of the bonds, so a formally empty shell has one too.", "Energies are from the valence-band top, and states are counted down to −12 eV, or −17 for Ge 4s, Ge 4p, Te 5s and Te 5p. A shell may have gaps between its marks, so its centre is a mean and needn't be a level. Weight in a distant band can pull a mark far out, and the centre too.", "The shares of the highest filled and the lowest empty state are means over any states that are degenerate with them. Those within 0.3 eV can differ, since a flatter band nearby can outweigh that state.", "The rest of the states lies in shells that aren't named, such as most elements' outer s, or in no orbital, as between the atoms. Most metals' empty p shells aren't projected on, so their neighbours' counts and shares take in part of that weight.", "These states are calculated without spin–orbit coupling, which would split Te 5p.", "The remaining notes are on the crystal's structure and ground state.", "r²SCAN+rVV10 puts Cu's and Ag's filled d levels too high, so such a compound's gap is typically 0.6 to 1.1 eV too narrow, and can close."], "caution": "The crystal's structure or ground state is in some doubt; see the notes after the results.", "values": {"filled_shells": {"Ag 4d": {"electrons_per_atom": 9.9, "centre_eV": -4.16, "lower_mark_eV": -5.2, "upper_mark_eV": -2.9}, "Ge 4s": {"electrons_per_atom": 1.4, "centre_eV": -9.62, "lower_mark_eV": -12.8, "upper_mark_eV": -6.1}, "Ge 4p": {"electrons_per_atom": 2.5, "centre_eV": null, "lower_mark_eV": null, "upper_mark_eV": -1.9}, "Te 5s": {"electrons_per_atom": 1.8, "centre_eV": -11.26, "lower_mark_eV": -12.3, "upper_mark_eV": -6.2}, "Te 5p": {"electrons_per_atom": 4.6, "centre_eV": -2.77, "lower_mark_eV": -5.5, "upper_mark_eV": -0.6}}, "shares_within_0.3_eV_of_the_valence_band_top_percent": {"Te 5p": 75, "Ag 4d": 19, "Te 5s": 1, "the rest": 5}, "shares_within_0.3_eV_of_the_conduction_band_bottom_percent": {"Te 5p": 55, "Ge 4s": 21, "Ag 4d": 7, "Te 5s": 4, "Ge 4p": 2, "the rest": 11}, "shares_of_the_highest_filled_state_percent": {"Te 5p": 75, "Ag 4d": 19, "Ge 4s": 1, "Te 5s": 1, "the rest": 4}, "shares_of_the_lowest_empty_state_percent": {"Te 5p": 61, "Ge 4s": 20, "Ag 4d": 9, "Te 5s": 2, "the rest": 7}}, "structure": {"cell": {"a": 8.279, "b": 8.101, "c": 8.146, "alpha": 61.36, "beta": 59.11, "gamma": 60.18}, "sites": [["Ag", "1a", 0, 0, 0], ["Ag", "1a", 0.2374, 0.577, 0.1898], ["Ag", "1a", 0.191, 0.0556, 0.1966], ["Ag", "1a", 0.3389, 0.3334, 0.5807], ["Ag", "1a", 0.6003, 0.1093, 0.2827], ["Ag", "1a", 0.4205, 0.8904, 0.8638], ["Ag", "1a", 0.8539, 0.1222, 0.5802], ["Ag", "1a", 0.9506, 0.4316, 0.5761], ["Ge", "1a", 0.7753, 0.5856, 0.1141], ["Te", "1a", 0.155, 0.4516, 0.9784], ["Te", "1a", 0.2351, 0.0495, 0.5925], ["Te", "1a", 0.6507, 0.4659, 0.9713], ["Te", "1a", 0.6274, -0.029, 0.9899], ["Te", "1a", 0.5954, 0.5098, 0.4954], ["Te", "1a", 0.9321, 0.8402, 0.4111]], "relaxed_in": "r²SCAN+rVV10", "starting_structure": "a calculated one from the Materials Project"}, "ground_state": {"method": "r²SCAN+rVV10", "program": "our DFT code", "energy_above_hull_meV_per_atom": 14, "magnetic_order": "none"}, "notes_on_the_results": {"notes": ["Part of Ge 4p lies far down, among the s bands, which pull its lower mark down to −11.4 eV, and can pull its centre too, which comes out at −4.98 eV, so neither is given as a value.", "The remaining notes are on the crystal's structure and ground state.", "The crystal's relaxation moved far from the starting structure.", "The crystal lies 14 meV per atom above another structure of this formula, one built by analogy with a form of Ag₈GeS₆, in space group Pna2_1.", "The ground state's band edges weren't searched for again with spin–orbit coupling, so its gap with that may be too wide."]}, "run_times": {"this_property": ["Our DFT code, r²SCAN+rVV10 single point with density of states (15 atoms, 5×5×5 k-mesh, 810-point k-mesh for the density of states): 9.4 min on 16 vCPUs (Intel Xeon)."]}}